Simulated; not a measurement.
{"formula": "Na2UTe2O10", "space_group": "C2/m", "property": "orbital make-up of the electronic states", "method": {"name": "r²SCAN, with Löwdin's projections of the states", "program": "our DFT code", "known_error": "In our tests on 61 crystals, our DFT code and VASP agreed within 0.05 eV on a centre and 1 point on a share nine times in ten, but another choice of orbitals often changes a share by 10 to 60% of itself, and typically moves a centre by 0.1 eV, or by 0.3 for an early metal's d and 0.7 for a metal's p."}, "notes": ["Our DFT code projects the states on free atoms' orbitals, made orthogonal by Löwdin's method, and our own script averages over energy, so counts and shares are approximate.", "A shell's centre is the mean energy of the middle 80% of its filled states, over all its element's atoms, and its marks are the means around their 10% and 90% points. Its count includes its share of the bonds, so a formally empty shell has one too.", "What a shell has below the lowest energy that is counted, as in the 2s bands of N, O and F, is left out, so its count can be short.", "Energies are from the valence-band top, and states are counted down to −12 eV, or −17 for Te 5s. A shell may have gaps between its marks, so its centre is a mean and needn't be a level. Weight in a distant band can pull a mark far out, and the centre too.", "In reality the 5f states of U are much changed by spin–orbit coupling and by correlation, which are left out, so their figures are only a rough guide.", "The shares of the highest filled and the lowest empty state are means over any states that are degenerate with them. Those within 0.3 eV can differ, since a flatter band nearby can outweigh that state.", "The rest of the states lies in shells that aren't named, such as most elements' outer s, or in no orbital, as between the atoms. Most metals' empty p shells aren't projected on, so their neighbours' counts and shares take in part of that weight.", "The d shell of U is wide enough to take in part of the neighbours' states, so its weight in the filled states can be too high.", "These states are calculated without spin–orbit coupling, which would split Te 5p.", "The remaining notes are on the crystal's structure and ground state.", "Where empty 5f levels set the gap, that in r²SCAN can be far narrower than a hybrid functional's, and we haven't tested it against measurement.", "With spin–orbit coupling a gap in r²SCAN is usually too narrow, so it needn't be nearer the real one than the gap without."], "structure": {"cell": {"a": 12.559, "b": 3.894, "c": 8.565, "beta": 91.88}, "sites": [["Na", "4i", 0.282, 0, 0.2128], ["U", "2a", 0, 0, 0], ["Te", "4i", 0.4337, 0, 0.6477], ["O", "4i", 0.0486, 0, 0.3109], ["O", "4i", 0.1435, 0, 0.9816], ["O", "4i", 0.2943, 0, 0.693], ["O", "4i", 0.416, 0, 0.422], ["O", "4i", 0.4997, 0, 0.8544]], "relaxed_in": "r²SCAN", "starting_structure": "a calculated one from the Open Quantum Materials Database"}, "values": {"filled_shells": {"U 6d": {"electrons_per_atom": 1.7, "centre_eV": -3.4, "lower_mark_eV": -5.1, "upper_mark_eV": -2.1}, "U 5f": {"electrons_per_atom": 2.6, "centre_eV": -1.84, "lower_mark_eV": -3.6, "upper_mark_eV": -0.5}, "Te 5s": {"electrons_per_atom": 0.7, "centre_eV": -9.32, "lower_mark_eV": -10.9, "upper_mark_eV": -5.6}, "Te 5p": {"electrons_per_atom": 1.3, "centre_eV": -5.17, "lower_mark_eV": -7.9, "upper_mark_eV": -2.5}, "O 2p": {"electrons_per_atom": 4.8, "centre_eV": -2.22, "lower_mark_eV": -5.6, "upper_mark_eV": -0.3}}, "shares_within_0.3_eV_of_the_valence_band_top_percent": {"O 2p": 94, "U 5f": 2, "Te 5p": 1, "the rest": 3}, "shares_within_0.3_eV_of_the_conduction_band_bottom_percent": {"U 5f": 95, "O 2p": 3, "Te 5s": 1, "the rest": 1}, "shares_of_the_highest_filled_state_percent": {"O 2p": 97, "U 5f": 1, "the rest": 2}, "shares_of_the_lowest_empty_state_percent": {"U 5f": 96, "O 2p": 3, "Te 5s": 1, "the rest": 1}}, "ground_state": {"method": "r²SCAN", "program": "our DFT code", "energy_above_hull_meV_per_atom": 28, "magnetic_order": "none"}, "run_times": {"this_property": ["Our DFT code, r²SCAN single point with density of states (15 atoms, 147 k-points, 1,575-point k-mesh for the density of states): 36 s on 16 vCPUs (AMD EPYC)."]}}